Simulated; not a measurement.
{"formula": "AuGaS2", "space_group": "Cc", "property": "orbital make-up of the electronic states", "method": {"name": "r²SCAN, with Löwdin's projections of the states", "program": "our DFT code", "known_error": "In our tests on 61 crystals, our DFT code and VASP agreed within 0.05 eV on a centre and 1 point on a share nine times in ten, but another choice of orbitals often changes a share by 10 to 60% of itself, and typically moves a centre by 0.1 eV, or by 0.3 for an early metal's d and 0.7 for a metal's p."}, "notes": ["Our DFT code projects the states on free atoms' orbitals, made orthogonal by Löwdin's method, and our own script averages over energy, so counts and shares are approximate.", "A shell's centre is the mean energy of the middle 80% of its filled states, over all its element's atoms, and its marks are the means around their 10% and 90% points. Its count includes its share of the bonds, so a formally empty shell has one too.", "Energies are from the valence-band top, and states are counted down to −12 eV, or −17 for Ga 4s, Ga 4p and S 3p. A shell may have gaps between its marks, so its centre is a mean and needn't be a level. Weight in a distant band can pull a mark far out, and the centre too.", "The shares of the highest filled and the lowest empty state are means over any states that are degenerate with them. Those within 0.3 eV can differ, since a flatter band nearby can outweigh that state.", "These states are calculated without spin–orbit coupling, which would split Au 5d.", "The remaining notes are on the crystal's structure and ground state.", "The gap in r²SCAN is typically 20 to 30% too narrow, by our tests.", "With spin–orbit coupling a gap in r²SCAN is usually too narrow, so it needn't be nearer the real one than the gap without."], "caution": "Some of these results are doubtful; see the notes after them.", "structure": {"cell": {"a": 8.648, "b": 8.611, "c": 6.265, "beta": 131.18}, "sites": [["Au", "4a", 0, 0.0125, 0], ["Ga", "4a", 0.0865, 0.3797, 0.4597], ["S", "4a", 0.1691, 0.38, 0.1793], ["S", "4a", 0.2568, 0.1706, 0.7707]], "relaxed_in": "r²SCAN", "starting_structure": "a calculated one from the Alexandria database"}, "values": {"filled_shells": {"Au 5d": {"electrons_per_atom": 9.6, "centre_eV": -3.43, "lower_mark_eV": -5.3, "upper_mark_eV": -1.8}, "Ga 4s": {"electrons_per_atom": 1.0, "centre_eV": -8.27, "lower_mark_eV": -14.4, "upper_mark_eV": -3.8}, "Ga 4p": {"electrons_per_atom": 1.7, "centre_eV": null, "lower_mark_eV": null, "upper_mark_eV": -2.2}, "S 3p": {"electrons_per_atom": 4.6, "centre_eV": -3.64, "lower_mark_eV": -6.8, "upper_mark_eV": -1.4}}, "shares_within_0.3_eV_of_the_valence_band_top_percent": {"Au 5d": 45, "S 3p": 32, "Ga 4p": 1, "the rest": 22}, "shares_within_0.3_eV_of_the_conduction_band_bottom_percent": {"S 3p": 21, "Ga 4s": 20, "Ga 4p": 12, "Au 5d": 7, "the rest": 41}, "shares_of_the_highest_filled_state_percent": {"Au 5d": 45, "S 3p": 33, "the rest": 22}, "shares_of_the_lowest_empty_state_percent": {"Ga 4s": 19, "S 3p": 18, "Ga 4p": 13, "Au 5d": 8, "the rest": 41}}, "ground_state": {"method": "r²SCAN", "program": "our DFT code", "energy_above_hull_meV_per_atom": 34, "magnetic_order": "none"}, "notes_on_the_results": {"notes": ["Part of Ga 4p lies far down, among the s bands, which pull its lower mark down to −13.9 eV, and can pull its centre too, which comes out at −6.92 eV, so neither is given as a value.", "The rest of the states lies in shells that aren't named, such as most elements' outer s, or in no orbital, as between the atoms. At the conduction-band bottom it is so large that the named shells are a poor description. Most metals' empty p shells aren't projected on, so their neighbours' counts and shares take in part of that weight.", "The remaining notes are on the crystal's structure and ground state.", "Learned potentials relaxed some other structures of this formula and put them higher, and DFT didn't calculate them, so one may still be lower."]}, "run_times": {"this_property": ["Our DFT code, r²SCAN single point with density of states (8 atoms, 150 k-points, 1,452-point k-mesh for the density of states): 32 s on 16 vCPUs (AMD EPYC)."]}}